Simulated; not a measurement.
{"formula": "Li2ZnGe", "space_group": "P6_3/mmc", "property": "Bader charges", "method": {"name": "r²SCAN, with Bader's analysis of the density", "program": "our DFT code", "known_error": "In our tests on over 100 crystals, our DFT code's and VASP's mean charges of an element differed by 0.01 e in the median, and by about 0.3 e at most, in perchlorates, where our DFT code's match a calculation with all the electrons."}, "notes": ["A Bader charge is not an oxidation state: in a salt it's usually smaller, and in an alloy it also counts how the atoms share the space.", "Our own script averages the atoms' charges, and gives any maximum of the density on a bond between two like atoms of a non-metal or metalloid to those atoms.", "Electrons between the atoms, as in an electride, count as an atom's unless the density has a maximum there."], "values": {"mean_charges_e": {"Li": 0.86, "Zn": -0.12, "Ge": -1.6}, "mean_basin_volumes_Å3": {"Li": 3.8, "Zn": 21.4, "Ge": 35.6}}, "structure": {"cell": {"a": 4.254, "c": 8.253}, "sites": [["Li", "4f", "1/3", "2/3", 0.5834], ["Zn", "2b", 0, 0, 0.25], ["Ge", "2c", "1/3", "2/3", 0.25]], "relaxed_in": "r²SCAN", "starting_structure": "a calculated one from the Materials Project"}, "ground_state": {"method": "r²SCAN", "program": "our DFT code", "energy_above_hull_meV_per_atom": 0, "magnetic_order": "none"}, "notes_on_the_results": {"notes": ["The remaining notes are on the crystal's structure and ground state.", "The crystal's relaxation began in space group P-3m1 with 16 atoms in the primitive cell, and ended within 0.03 Å of the higher symmetry of space group P6_3/mmc."]}, "run_times": {"this_property": ["Our DFT code, r²SCAN single point with Bader charges (8 atoms, 864 k-points): 18 s on 4 vCPUs (AMD EPYC)."]}}